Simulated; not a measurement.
{"formula": "Tl3BiNp2S6", "space_group": "C2/m", "property": "magnetic ground state among collinear orders", "method": {"name": "r²SCAN+rVV10", "program": "dft", "known_error": "On compounds of Ce, Yb and the actinides in our tests, it told rightly whether a magnet has a net moment or is an antiferromagnet in 29 of 41, and gave moments to 30 of 43 that have no magnetic order."}, "notes": ["The moments are spins alone, and a site's is that within a sphere whose radius is about 0.4 of its atom's shortest bond.", "The values with spin–orbit coupling rest on a further run, with no atom moved and the spins started along c. All the others leave it out. A small change in an actinide's spin doesn't show that the coupling matters little.", "A partly filled 5f shell has several states in r²SCAN, and a calculation can end in one that is up to 0.1 eV per atom above the lowest, with another gap and another ranking of the magnetic orders.", "The moments on neptunium are the spins alone, without the orbital moment, which opposes the spin and is usually as large or larger. The real moments on neptunium, and their order, may be quite different, or they may vanish.", "r²SCAN puts the filled 5f levels of neptunium too high and the empty ones too low, so the real gap may be much wider than r²SCAN's.", "The ground state's two gaps alone don't show whether spin–orbit coupling has inverted the bands.", "With spin–orbit coupling a gap in r²SCAN+rVV10 is usually too narrow, unless the bands are inverted, so it needn't be nearer the real one than the gap without."], "caution": "Some of these results are doubtful; see the notes after them.", "structure": {"cell": {"a": 7.108, "b": 12.367, "c": 7.778, "beta": 107.93}, "sites": [["Tl", "2a", 0, 0, 0], ["Tl", "4g", 0, 0.3329, 0], ["Bi", "2d", 0, 0.5, 0.5], ["Np", "4h", 0, 0.1658, 0.5], ["S", "4i", 0.2333, 0, 0.7066], ["S", "8j", 0.2363, 0.332, 0.7065]], "relaxed_in": "r²SCAN+rVV10", "starting_structure": "a calculated one from the Alexandria database"}, "values": {"magnetic_order": "antiferromagnetic", "kind_of_order_is_decided_in_this_method": true, "net_moment_μB_per_formula_unit": 0.0, "site_moments_μB": {"Np": [3.64, -3.64]}, "with_spin_orbit": {"sizes_of_spin_moments_μB": {"Np": 3.46}}, "without_it_on_the_same_k_points": {"sizes_of_spin_moments_μB": {"Np": 3.64}}, "list_of_orders": [{"order": "the ground state's order (spins opposed in all of the Np–Np pairs at 4.10 Å, none at 4.12 Å and all at 7.77 Å)", "energy_meV_per_magnetic_atom": -5.9}, {"order": "spins opposed in none of the Np–Np pairs at 4.10 Å, half at 4.12 Å and half at 7.77 Å", "energy_meV_per_magnetic_atom": -5.3}, {"order": "spins opposed in all of the Np–Np pairs at 4.10 Å, none at 4.12 Å and none at 7.77 Å", "energy_meV_per_magnetic_atom": -2.3}, {"order": "spins opposed in all of the Np–Np pairs at 4.10 Å, half at 4.12 Å and half at 7.77 Å", "energy_meV_per_magnetic_atom": -1.7}, {"order": "parallel spins", "energy_meV_per_magnetic_atom": 0}]}, "ground_state": {"method": "r²SCAN+rVV10", "program": "dft", "energy_above_hull_meV_per_atom": 24}, "notes_on_the_results": {"notes": ["By their coarse meshes of k-points, the list's energies can be several meV off.", "Spins are opposed in all of the Np–Np pairs at 4.10 Å and in none at 4.12 Å.", "This is the lowest state found from ten collinear starts. The list's distances and energies, per Np, are from rougher runs with fewer k-points, on the structure relaxed from parallel spins. With the two compared states relaxed and with the full k-points, this state lies 2.3 meV per Np below parallel spins. The list leaves out further states, from −0.3 up.", "A run with spin–orbit coupling can settle in several states, so it was started both afresh and from the saved density of a run without the coupling. The start from the density gives the values with the coupling, since it ended 141 meV per Np atom below the fresh start, which had no gap, or one under 0.05 eV. These starts can't rule out a still lower state. Each run that read the density was on the DFT code, and its time includes a repeat of the run that saved it."]}}